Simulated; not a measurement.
{"material": "amorphous C₆₅B₂₁N₁₄ at 2.482 g/cm³", "nominal_atomic_percent": {"B": 21.0, "C": 65.0, "N": 14.0}, "how_its_cells_were_made": "Learned potentials (NEPs) cooled 6 melts of about 103 atoms (starting temperature 4700 K) at 41 K/ps, at the stated density. Of several coolings of each, the amorphous one of lowest energy was annealed by the learned potential PET-MAD. The amorphous ones were 1 from NEP89. VASP, in r²SCAN+rVV10 without spin, then relaxed each glass's atoms at 0 K. Springs hindered gas molecules from forming while it was hot. The density is an input. So fast a quench leaves far more dangling bonds than a real film has, and the composition may really crystallise or unmix.", "cell": "Number 1 of 1. One cell's values scatter about the glass's.", "atoms_in_the_cell": {"B": 22, "C": 67, "N": 14}, "structure": {"method": "A learned potential's quench, last relaxed in r²SCAN+rVV10 by our DFT code.", "cubic_cell_side_angstrom": 9.393, "positions_angstrom": {"B": [[5.74, 6.86, 7.59], [1.69, 2.42, 0.2], [3.77, 8.65, 7.21], [7.93, 6.69, 2.37], [0.09, 2.7, 2.96], [0.33, 8.67, 1.27], [1.81, 7.04, 5.8], [4.59, 1.71, 7.53], [7.35, 5.49, 9.15], [7.06, 0.08, 2.32], [0.88, 4.61, 9.27], [4.35, 3.13, 0.26], [3.02, 6.09, 3.96], [7.99, 4.01, 1.0], [7.36, 2.99, 8.11], [0.56, 3.73, 4.91], [3.43, 8.61, 4.96], [0.97, 7.0, 3.12], [0.92, 2.95, 7.31], [4.51, 6.77, 5.39], [1.34, 1.36, 5.51], [1.96, 3.77, 2.41]], "C": [[2.84, 8.45, 0.49], [7.5, 0.76, 7.25], [7.6, 1.51, 8.43], [2.48, 6.03, 6.89], [6.29, 1.39, 2.64], [8.33, 5.89, 4.86], [3.39, 5.09, 6.47], [7.17, 1.56, 6.14], [2.88, 9.29, 8.58], [4.23, 6.65, 1.36], [8.89, 1.61, 1.14], [1.67, 0.33, 6.54], [5.17, 1.7, 1.92], [9.28, 5.07, 6.9], [6.82, 4.65, 3.36], [2.37, 8.49, 6.14], [5.65, 4.97, 2.63], [7.58, 3.72, 5.49], [6.82, 2.07, 3.84], [7.22, 2.94, 6.54], [3.09, 4.96, 2.63], [2.98, 5.81, 1.37], [0.68, 0.83, 1.75], [2.85, 2.32, 2.32], [2.16, 1.42, 1.23], [8.72, 4.66, 5.59], [8.4, 5.7, 1.13], [8.6, 6.99, 5.71], [3.97, 4.15, 7.35], [7.24, 1.1, 4.84], [1.53, 7.76, 0.7], [3.1, 5.39, 9.25], [3.94, 1.64, 4.65], [4.4, 4.14, 2.87], [4.15, 7.87, 0.75], [4.17, 0.51, 5.39], [8.18, 8.35, 5.75], [0.38, 5.71, 0.85], [8.61, 2.81, 1.72], [8.06, 8.89, 7.07], [1.87, 0.7, 7.84], [5.18, 8.82, 0.77], [4.64, 0.84, 0.73], [1.33, 7.09, 8.76], [2.9, 1.58, 3.59], [8.72, 8.35, 8.22], [4.25, 2.88, 5.25], [0.22, 7.29, 7.99], [3.13, 0.49, 0.63], [6.52, 7.17, 1.87], [1.66, 1.15, 4.0], [6.35, 8.48, 1.42], [3.89, 4.31, 8.77], [8.17, 8.87, 3.27], [7.83, 9.16, 4.61], [4.27, 2.88, 1.91], [2.35, 6.17, 8.3], [7.01, 3.43, 4.18], [4.4, 2.97, 6.68], [3.92, 5.21, 5.12], [7.71, 5.78, 3.63], [9.27, 6.46, 6.88], [4.29, 4.03, 4.44], [1.53, 6.5, 1.61], [8.77, 9.0, 0.03], [5.48, 6.22, 1.92], [8.3, 0.93, 0.07]], "N": [[0.82, 3.8, 3.53], [0.48, 4.25, 7.84], [4.72, 1.89, 9.0], [0.59, 1.31, 3.12], [4.81, 7.38, 6.74], [1.62, 6.63, 4.33], [6.64, 6.36, 8.37], [0.93, 2.7, 5.89], [1.46, 1.99, 8.24], [1.46, 3.68, 0.78], [3.93, 7.44, 4.28], [4.48, 0.51, 6.72], [9.07, 7.88, 2.67], [7.38, 4.04, 9.09]]}}, "density": {"method": "It's an input.", "g_per_cm3": 2.48}, "pressure": {"method": "The static pressure at that density, in r²SCAN+rVV10 by our DFT code.", "known_error": "It was within 1.5 GPa of VASP's in 19 films. It depends on the quench, and isn't a prediction of a deposited film's stress.", "gpa": 0.5}, "thermal_conductivity": {"method": "Calculated by the harmonic theory of Allen and Feldman, in r²SCAN+rVV10 without spin, by our plane-wave PAW DFT code. That relaxed the cell's atoms again at its volume, to 0.003 eV/Å, and found its force constants by perturbation theory, at 500 eV and the k-point (¼, ¼, ¼). They were interpolated to 4×4×4 wavevectors. The long-ranged forces of the Born charges are left out in this cell, where the filled and empty levels at that k-point, which may be a defect's, lie within 0.5 eV, and the levels there are smeared by 0.05 eV. A mode's diffusivity sums its couplings to the others by the heat flux, and we gave that sum's delta function a Gaussian's standard deviation of 2.5 meV, which is four spacings of the lower half of the modes. The modes have Bose–Einstein statistics, and the structure is frozen at every temperature. Anharmonicity, the long free paths of sound waves, any electrons' heat and a film's interfaces are left out.", "known_error": "It failed its check, and can read far too low. For 17 films of silicon nitride, silicon and carbon at room temperature, it gave a median 0.7 of the measured value, and 0.4 to 1.0 for eight in ten. It told them apart no better than one constant does. Hydrogenated silicon came out at a third of the measured value, and a bulk diamond-like carbon at under a tenth. Three carbon films read 0.8 to 1.5 at room temperature, and 0.4 to 0.9 at 100 K.", "cautions": ["Some of these results are doubtful; see the notes after them."], "at_300_k_w_per_m_k": 1.89, "along_x_y_and_z_at_300_k_w_per_m_k": [1.1, 2.31, 2.27], "by_temperature_w_per_m_k": {"100 K": 0.465, "150 K": 0.852, "200 K": 1.24, "250 K": 1.59, "300 K": 1.89, "400 K": 2.34, "500 K": 2.63, "600 K": 2.83}, "notes_on_the_results": {"cautions": ["In this cell, halving or doubling the Gaussian changes the value at 100 K by 26%."]}}, "notes_on_the_results": {"remarks": ["5 of the 6 melts ended with crystallites or stacked layers, and are left out."]}, "run_times": ["r²SCAN+rVV10 relaxation, perturbation theory and Allen–Feldman sums in our DFT code (103 atoms): 366 s on 16 vCPUs (AMD EPYC)."]}